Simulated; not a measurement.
{"formula": "MgMoTeO6", "space_group": "P2_12_12", "property": "surface energy and band edges", "of": {"face": "(0 0 1)", "termination": "2 O, with Mo at 1.03 Å beneath it as cut"}, "method": {"name": "r²SCAN+rVV10 on a slab, with HSE06 for the band edges that are marked so", "program": "dft", "known_error": "In our tests on ten faces, ionisation energies were on average 0.4 eV off in HSE06 and 0.8 in r²SCAN, and up to 1.1 and 1.7 too low (MgO), and seven faces' affinities 0.3 and 0.4 eV off on average, and up to 0.9 and 1.2; the surface energy is untested."}, "notes": ["Layers, chains or molecules can stay where the learned potential left them, with forces under the limit, so the outer atoms' moves are unsure.", "The cut breaks no bond between nearest neighbours.", "The slab is bare and stoichiometric. A learned potential (PET-OMat) chose its cut and starting positions, from which r²SCAN+rVV10 relaxed it, with its middle held. A reconstruction may have been missed.", "The values leave out spin–orbit coupling.", "The remaining notes are on the crystal's structure and ground state.", "In a wide-gap oxide of Ti, V, Nb, Ta, Mo or W, the gap in r²SCAN+rVV10 is typically 0 to 15% below the measured edge of absorption, by our tests."], "values": {"surface_energy_J_per_m2": 0.27, "cleavage_energy_meV_per_A2": 33.3, "ionisation_energy_eV": 8.19, "electron_affinity_eV": 4.87, "ionisation_energy_hse06_eV": 8.77, "electron_affinity_hse06_eV": 4.58, "gap_at_face_eV": 3.32, "tensile_surface_stress_averaged_over_directions_N_per_m": 0.1, "outer_atoms_move_out_from_slab_middle_A": {"O": -0.01}}, "structure": {"cell": {"a": 5.02, "b": 5.255, "c": 8.816}, "sites": [["Mg", "2a", 0, 0, 0.0317], ["Mo", "2b", 0, 0.5, 0.6889], ["Te", "2b", 0, 0.5, 0.2465], ["O", "4c", 0.1492, 0.2831, 0.5721], ["O", "4c", 0.2233, 0.671, 0.1065], ["O", "4c", 0.2346, 0.1733, 0.2068]], "relaxed_in": "r²SCAN+rVV10", "starting_structure": "a measured one from the Crystallography Open Database", "slab": {"atoms": 54, "thickness_A": 26.4, "surface_cell": {"a": 5.02, "b": 5.25, "gamma": 90.0}}}, "ground_state": {"method": "r²SCAN+rVV10", "program": "dft", "energy_above_hull_meV_per_atom": 11, "magnetic_order": "none"}, "run_times": {"this_property": ["The learned potential PET-OMat, first guess at the structure, which DFT may not use (18 atoms): 10 s on 4 vCPUs (AMD EPYC).", "The learned potential PET-OMat, screening and relaxations of candidate slabs (at most 128 atoms, 12 faces): 9.0 min on 16 vCPUs (AMD EPYC).", "r²SCAN+rVV10 relaxation in a fixed cell, 2 runs (16 k-points, cell with vacuum): 21 s (36 atoms, 5 steps) and 27 s (54 atoms, 3 steps) on 16 vCPUs (AMD EPYC).", "r²SCAN+rVV10 single point, 3 runs: from 14 s (18 atoms, 48 k-points) to 48 s (36 atoms, 16 k-points, cell with vacuum) on 4 vCPUs (AMD EPYC), summing to 84 s.", "r²SCAN+rVV10 single point (54 atoms, 16 k-points, cell with vacuum): 29 s on 16 vCPUs (AMD EPYC).", "r²SCAN+rVV10 single point with band energies (54 atoms, 16 k-points, bands at 28 k-points, cell with vacuum): 47 s on 16 vCPUs (AMD EPYC).", "r²SCAN+rVV10 single point with band energies, 2 runs (18 atoms, bands at 1 k-point): 14 s (24 k-points) and 16 s (32 k-points) on 4 vCPUs (AMD EPYC).", "HSE06 single point with band energies (18 atoms, 24 k-points, bands at 6 k-points): 23 s on 16 vCPUs (AMD EPYC).", "HSE06 single point (36 atoms, 9 k-points, cell with vacuum): 3.5 min on 16 vCPUs (AMD EPYC).", "Together these used 4.1 vCPU-hours."]}}